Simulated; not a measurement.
{"formula": "La5Au2Bi", "space_group": "I4/mcm", "property": "magnetic moments under pressure", "method": {"name": "r²SCAN, from cells of slightly less and more volume with the shape and atoms relaxed, at 0 K", "program": "dft", "known_error": "In our tests of r²SCAN on three strongly magnetic metals, the net moment's fall with pressure was within 12% of the measured one in two of them, but three times too small in YFe₂, and in 29 crystals whose d ln m/d ln V was 1 or more, another meta-GGA found no magnetic order in half, and typically differed by a factor of two in the rest."}, "notes": ["The values leave out spin–orbit coupling."], "caution": "The crystal's structure or ground state is in some doubt; see the notes after the results.", "values": {"log_moment_slope_with_log_volume": -0.29, "hydrostatic_bulk_modulus_GPa": 49.6}, "structure": {"cell": {"a": 8.535, "c": 13.881}, "sites": [["La", "4c", 0, 0, 0], ["La", "16l", 0.1553, 0.6553, 0.1419], ["Au", "8h", 0.362, 0.862, 0], ["Bi", "4a", 0, 0, 0.25]], "relaxed_in": "r²SCAN", "starting_structure": "a calculated one, made by putting other elements into a structure from the Materials Project or the Crystallography Open Database and relaxing it with the learned potential PET-OMat"}, "ground_state": {"method": "r²SCAN", "program": "dft", "energy_above_hull_meV_per_atom": 30, "magnetic_order": "ferromagnetic"}, "notes_on_the_results": {"notes": ["With 2% less and more volume (steps of 0.02 in ln V), and the shape and atoms relaxed, in the same magnetic order, the pressure changes by +1.03 and −0.96 GPa, which is a bulk modulus of 49.6 GPa. Each 1% of volume changes a by 0.31% and c by 0.38%.", "The integral of the spin density's size, which is 0.24 μB per atom, changes by +0.37% when squeezed and by −0.81% when stretched, so d ln m/d ln V is −0.29. The net moment changes by +0.053 and −0.050 μB per formula unit.", "The remaining notes are on the crystal's structure and ground state.", "DFT often gives a metal weak moments that the real one lacks, so this one's may not be real."]}, "run_times": {"this_property": ["r²SCAN relaxation in a fixed cell, 7 runs (16 atoms, 200 k-points, spin-polarised): from 88 s (1 step) to 3.1 min (3 steps) on 16 vCPUs (Intel Xeon), summing to 14 min."]}}